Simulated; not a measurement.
{"formula": "Ca6Mg5Ga", "space_group": "Immm", "property": "Bader charges", "method": {"name": "r²SCAN, with Bader's analysis of the density", "program": "our DFT code", "known_error": "In our tests on over 100 crystals, our DFT code's and VASP's mean charges of an element differed by 0.01 e in the median, and by about 0.3 e at most, in perchlorates, where our DFT code's match a calculation with all the electrons."}, "notes": ["Sites are numbered by element in the order of the structure's list, and are given only where an element's atoms differ by 0.05 e or more.", "A Bader charge is not an oxidation state: in a salt it's usually smaller, and in an alloy it also counts how the atoms share the space.", "Our own script averages the atoms' charges, and gives any maximum of the density on a bond between two like atoms of a non-metal or metalloid to those atoms.", "Electrons between the atoms, as in an electride, count as an atom's unless the density has a maximum there."], "structure": {"cell": {"a": 5.5, "b": 7.87, "c": 16.553}, "sites": [["Ca", "4g", 0, 0.2695, 0], ["Ca", "8l", 0, 0.2391, 0.3415], ["Mg", "2b", 0, 0.5, 0.5], ["Mg", "4i", 0, 0, 0.1666], ["Mg", "4j", 0.5, 0, 0.3203], ["Ga", "2c", 0.5, 0.5, 0]], "relaxed_in": "r²SCAN", "starting_structure": "a calculated one from the Alexandria database"}, "values": {"mean_charges_e": {"Ca": 1.22, "Mg": -1.03, "Ga": -2.14}, "charges_of_unlike_sites_e": {"Mg1": -0.99, "Mg2": -1.05, "Mg3": -1.03}, "mean_basin_volumes_Å3": {"Ca": 17.7, "Mg": 41.0, "Ga": 47.5}}, "ground_state": {"method": "r²SCAN", "program": "our DFT code", "energy_above_hull_meV_per_atom": 40, "magnetic_order": "none"}, "run_times": {"this_property": ["Our DFT code, r²SCAN single point with Bader charges (12 atoms, 243 k-points): 12 s on 16 vCPUs (AMD EPYC)."]}}